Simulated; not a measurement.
{"formula": "Nb12WSn3", "space_group": "Pmmm", "property": "relaxed structure and formation energy", "method": {"name": "r²SCAN", "program": "dft", "known_error": "On alloys and other crystals with few anions or none in our tests, it missed measured formation enthalpies by 0.05 eV per atom and volumes by 1.5% on average. Its competing phases and elements may have used any of our builds. Put on one zero, their energies agreed within 0.13 meV per atom in nine of ten, but about one magnetic run in fifty ended in another state."}, "notes": ["A learned potential took the relaxation's first steps, and DFT finished it. No distortion of lower symmetry was looked for, except any that an order of spins or orbitals brings, so the crystal may be unstable against one.", "The values with spin–orbit coupling rest on a further run, with no atom moved. All the others leave it out.", "The hull is built from a list of measured and predicted phases of these elements, in the same method. Most of those were relaxed by a learned potential and then loosely by DFT, which in a few left the potential's cell as it was.", "In our tests the cohesive energies of 22 transition metals missed by 0.4 eV per atom on average, and a compound carries its elements' errors in proportion.", "The states at the Fermi level are averaged over about 0.1 eV.", "A label such as Nb1 counts that element's sites, in the structure's order.", "The formation energy is relative to bcc Nb, bcc W and grey Sn.", "Our list of phases has no other structure of this formula, so none was compared.", "r²SCAN puts grey tin, the reference for Sn, about 0.1 eV per atom too far below white tin, the metal (against the real difference in Mehl et al., arXiv:2010.07168). So a metal's formation energy can be about 0.1 eV too high for each Sn atom, as our fit to measured intermetallics also finds, with a wide scatter. That changes its energy above the hull only where elemental Sn is a competing phase."], "values": {"formation_energy_eV_per_atom": -0.193, "energy_above_hull_meV_per_atom": 0, "cohesive_energy_eV_per_atom": 6.13, "band_gap_eV": 0.0, "states_at_fermi_level_per_eV_per_atom": 0.84, "unenhanced_sommerfeld_coefficient_mJ_per_K2_per_mol_of_atoms": 1.97, "density_g_per_cm3": 9.34, "volume_Å3_per_atom": 18.38, "magnetic_order": "none", "formation_energy_with_spin_orbit_eV_per_atom": -0.193, "band_gap_with_spin_orbit_eV": 0.0, "states_at_fermi_level_with_spin_orbit_per_eV_per_atom": 0.83, "dimensions_of_bonding": 3, "is_polar": false, "nearest_neighbours_Å": {"Nb–Nb": 2.48, "Nb–W": 2.87, "Nb–Sn": 2.94}, "neighbours": {"Nb1 and Nb3": "10 Nb (2 at 2.48 to 2.73 and 8 at 3.17 to 3.22 Å), 2 W at 2.91 to 2.93 Å and 2 Sn at 2.97 to 2.99 Å", "Nb2 and Nb4": "10 Nb (2 at 2.63 to 2.70 and 8 at 3.23 to 3.31 Å) and 4 Sn at 2.94 to 2.96 Å", "Nb5": "10 Nb (2 at 2.56 to 2.73 and 8 at 3.17 to 3.31 Å), 1 W at 2.87 Å and 3 Sn (2 at 2.97 and 1 at 3.00 Å)", "W": "12 Nb (4 at 2.87, 4 at 2.91 and 4 at 2.93 Å) [distorted icosahedron]", "Sn1 and Sn2": "12 Nb at 2.94 to 3.00 Å [icosahedron]"}, "lowest_mixture_of_other_formulas": [{"formula": "Nb3Sn", "space_group": "Pm-3n", "share_of_atoms": 0.75, "formation_energy_eV_per_atom": -0.226, "structure_is_from": "the Materials Project"}, {"formula": "NbW", "space_group": "Fd-3m", "share_of_atoms": 0.125, "formation_energy_eV_per_atom": -0.058, "structure_is_from": "OQMD"}, {"formula": "Nb", "share_of_atoms": 0.125}], "energy_above_that_mixture_meV_per_atom": -16}, "structure": {"cell": {"a": 5.275, "b": 5.286, "c": 10.546}, "sites": [["Nb", "2i", 0.2589, 0, 0], ["Nb", "2j", 0.2491, 0, 0.5], ["Nb", "2r", 0, 0.5, 0.1176], ["Nb", "2r", 0, 0.5, 0.3718], ["Nb", "4v", 0.5, 0.2578, 0.2431], ["W", "1f", 0.5, 0.5, 0], ["Sn", "1h", 0.5, 0.5, 0.5], ["Sn", "2q", 0, 0, 0.2499]], "relaxed_in": "r²SCAN", "before_relaxation": {"source": "a calculated one from the Alexandria database", "space_group": "Pmmm", "cell": {"a": 5.304, "b": 5.313, "c": 10.588}, "sites": [["Nb", "2i", 0.2576, 0, 0], ["Nb", "2j", 0.2488, 0, 0.5], ["Nb", "2r", 0, 0.5, 0.1189], ["Nb", "2r", 0, 0.5, 0.3721], ["Nb", "4v", 0.5, 0.2563, 0.2431], ["W", "1f", 0.5, 0.5, 0], ["Sn", "1h", 0.5, 0.5, 0.5], ["Sn", "2q", 0, 0, 0.2502]]}}, "notes_on_the_results": {"notes": ["The relaxed crystal is itself among the listed phases, one from Alexandria.", "No lower state came from starting with parallel or opposed spins."]}, "run_times": {"relaxation_and_ground_state": ["The learned potential PET-MAD, first guess at the structure, which DFT may not use (16 atoms): 9 s on 4 vCPUs (AMD EPYC).", "r²SCAN single point, 3 runs (16 atoms): from 20 s (128 k-points, light settings) to 28 s (36 k-points, spin-polarised) on 4 vCPUs (Intel Xeon), summing to 71 s.", "r²SCAN single point, 10 runs: from 14 s (16 atoms, 144 k-points, spin-polarised, light settings) to 64 s (32 atoms, 64 k-points, spin-polarised, light settings) on 16 vCPUs (Intel Xeon), summing to 4.7 min.", "r²SCAN relaxation (16 atoms, 144 k-points, 6 steps): 21 s on 16 vCPUs (Intel Xeon).", "r²SCAN single point with band energies (16 atoms, 144 k-points, bands at 162 k-points): 25 s on 16 vCPUs (Intel Xeon).", "r²SCAN single point with density of states (16 atoms, 64 k-points, 512-point k-mesh for the density of states): 25 s on 16 vCPUs (Intel Xeon).", "r²SCAN+SOC single point with density of states (16 atoms, 64 k-points, 512-point k-mesh for the density of states): 52 s on 16 vCPUs (Intel Xeon).", "Together these used 1.9 vCPU-hours."]}}